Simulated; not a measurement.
{"formula": "Ba2Ag2TeSF2", "space_group": "P4mm", "property": "band gap", "method": {"name": "HSE06, without phonons or spin–orbit coupling, but for the values that name the coupling", "program": "dft", "known_error": "In our tests on 80 compounds of Cu or Ag, HSE06 missed the measured gap by 0.35 eV on average, and was usually too narrow."}, "notes": ["The change that spin–orbit coupling makes to the gap is from HSE06 made self-consistent with it."], "values": {"band_gap_eV": 2.25, "gap_type": "direct", "valence_top_at": "Γ", "conduction_bottom_at": "Γ", "least_direct_gap_eV": 2.25, "band_gap_with_spin_orbit_eV": 2.07, "least_direct_gap_with_spin_orbit_eV": 2.07}, "structure": {"cell": {"a": 4.389, "c": 9.609}, "sites": [["Ag", "2c", 0.5, 0, 0], ["Ba", "1a", 0, 0, 0.3124], ["Ba", "1b", 0.5, 0.5, 0.6223], ["Te", "1a", 0, 0, 0.8064], ["S", "1b", 0.5, 0.5, 0.1673], ["F", "2c", 0.5, 0, 0.4706]], "relaxed_in": "r²SCAN", "starting_structure": "a calculated one from the Open Quantum Materials Database"}, "ground_state": {"method": "r²SCAN", "program": "dft", "energy_above_hull_meV_per_atom": 12, "band_gap_eV": 1.79, "band_gap_with_spin_orbit_eV": 1.64, "magnetic_order": "none"}, "run_times": {"this_property": ["HSE06 single point, 2 runs (8 atoms): 8 s (18 k-points) and 17 s (64 k-points) on 16 vCPUs (AMD EPYC).", "HSE06+SOC single point (8 atoms, 18 k-points): 35 s on 16 vCPUs (AMD EPYC).", "Together these used 16 vCPU-minutes."]}}